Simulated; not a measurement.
{"formula": "MnPt2", "space_group": "I4_1/amd", "property": "magnetic moments under pressure", "method": {"name": "r²SCAN, from cells of slightly less and more volume with the shape and atoms relaxed, at 0 K", "program": "dft", "known_error": "In our tests of r²SCAN on three strongly magnetic metals, the net moment's fall with pressure was within 12% of the measured one in two of them, but three times too small in YFe₂, and in 29 crystals whose d ln m/d ln V was 1 or more, another meta-GGA found no magnetic order in half, and typically differed by a factor of two in the rest."}, "notes": ["r²SCAN can give V, Cr or Mn moments that are too large, or that the real metal lacks, and may then make it far too soft. In one test, on ten metals in which a third or more of the atoms were of those elements and had at least 1 μB, three bulk moduli were 24 to 43% below the measured ones, and the rest within 18%.", "The values leave out spin–orbit coupling.", "The remaining notes are on the crystal's structure and ground state.", "r²SCAN can give a metal moments that are too large, or that the real one lacks, and can choose the wrong order.", "r²SCAN's large moments on Mn made several metals' volumes over 5% too large in our tests."], "values": {"log_moment_slope_with_log_volume": 0.43, "hydrostatic_bulk_modulus_GPa": 205}, "structure": {"origin_choice": 2, "cell": {"a": 3.897, "c": 23.581}, "sites": [["Mn", "8e", 0, 0.25, 0.2933], ["Pt", "8e", 0, 0.25, 0.1235], ["Pt", "8e", 0, 0.25, 0.7901]], "relaxed_in": "r²SCAN", "starting_structure": "a calculated one from the Alexandria database"}, "ground_state": {"method": "r²SCAN", "program": "dft", "energy_above_hull_meV_per_atom": 1, "magnetic_order": "antiferromagnetic"}, "notes_on_the_results": {"notes": ["With 2% less and more volume (steps of 0.02 in ln V), and the shape and atoms relaxed, in the same magnetic order, the pressure changes by +4.32 and −3.89 GPa, which is a bulk modulus of 205 GPa. Each 1% of volume changes a by 0.32% and c by 0.35%.", "The integral of the spin density's size, which is 1.52 μB per atom, changes by −0.87% when squeezed and by +0.84% when stretched, so d ln m/d ln V is 0.43."]}, "run_times": {"this_property": ["r²SCAN relaxation in a fixed cell, 5 runs (12 atoms, 675 k-points, spin-polarised): from 31 s (2 steps) to 50 s (4 steps) on 16 vCPUs, summing to 3.5 min."]}}